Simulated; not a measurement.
{"material": "amorphous SiO₂/largely crystalline HfO₂ with an oxide layer of 75% Al and 25% Ac", "family": "dipole layers between amorphous silica and largely crystalline hafnia", "design": {"dopant": "Ac", "codopant": "Al", "share": 75}, "added_cations_1e14_per_cm2": {"Ac": 1.81, "Al": 5.44}, "method": "Learned potentials made this structure. NEP89 quenched the two films, and PET-MAD relaxed them, and then, with every mass set to 25 u, melted the middle of the stack at 5000 K, held it at 3200 K for 4.5 ps, cooled it to 1400 K in 9 ps and then to 100 K, and relaxed it. r²SCAN at 500 eV (PAW, Γ point, dipole correction) then relaxed it for up to 12 steps, towards 0.12 eV/Å. Atoms tagged 0 stayed where the potentials put them, and those tagged 2 moved as one body. The undoped stacks' and crystalline oxides' values were calculated beforehand in the DFT code, with the same PAW files. A threshold shift is the vacuum step of a blank, which is the same stack with a layer of HfO₂, less this stack's.", "check_against_measurements": "This method missed its check: for six elements, differences between mean shifts were 0.32 V off, where 0.25 was allowed and predicting no change gives 0.44. That supports a large change's direction, and not its size. The other quantities are unchecked. No measured shift was compared for Ac. Measured with Al alone, in other stacks: +40 mV for each 10¹⁴/cm² (Suarez-Segovia et al., IEEE Electron Device Letters), and +0.12 V for 0.56 nm of its oxide (Zheng et al., IEEE Transactions on Electron Devices, 2022).", "limits": "There is no silicon channel, gate metal or fixed charge, and the layer was put at the interface by hand. The potentials have no explicit long-range electrostatics. PET-MAD's energies favour large dipoles more than r²SCAN's do, so it probably exaggerates differences between layers. The slab's free faces can set its gap. The melt's height is fixed by an assumed volume for each oxide, which the added thickness mostly repeats.", "note": "This is one small glass. Its step scatters from glass to glass by 0.6 to 1.2 V, depending on the layer, so only the mean of many is a prediction. A state's shares are as the DFT code divides it among the atoms, and another division would give other shares.", "zero_of_the_shifts": "The blank only adds HfO₂ to HfO₂, which should shift nothing, yet its vacuum step lies 0.26 ± 0.05 V from that of the stack with no layer, for an unknown cause. So the zero of these shifts is unsure by about that much, and those from the blank were mostly more negative than the measured ones. This layer's mean shift is negative from the blank and positive from the stack with no layer, so the calculation doesn't show which way it moves a threshold.", "threshold_shift_of_all_cells_V": {"mean": -0.082, "standard_error": 0.082, "cells": 128, "mean_from_the_stack_with_no_layer": 0.183}, "r2SCAN": {"vacuum_step_hafnia_less_silica_eV": -1.489, "slab_gap_eV": 3.947, "highest_filled_state_shares": {"Si": 0.0, "O": 0.94, "Hf": 0.04, "Al": 0.01, "Ac": 0.0}, "lowest_empty_state_shares": {"Si": 0.0, "O": 0.4, "Hf": 0.6, "Al": 0.01, "Ac": 0.0}, "threshold_shift_V": -0.039, "largest_force_left_eV_per_angstrom": 0.117, "dopants": {"Ac": {"effective_coordination_number": 4.5, "oxygen_bond_angstrom": 2.469, "share_of_its_oxygens_on_Si": 0.7, "share_of_its_oxygens_on_Hf": 0.3}, "Al": {"effective_coordination_number": 4.27, "oxygen_bond_angstrom": 1.795, "share_of_its_oxygens_on_Si": 0.33, "share_of_its_oxygens_on_Hf": 0.67}}, "Si_O_Si_bridges": 41, "oxygens_on_one_Si": 14, "O_O_bonds": 0}, "structure_from_the_learned_potentials": {"cell_angstrom": [10.5, 10.5, 29.0], "elements": "Si O O O O O O O O O Si O Si O O Si Si Si O O O O Si O O O O O Si O O Si O O O Si Si O O O O O O O O Si O Si O O Si Si Si O Si Si Si Si O O Si O O Si O O O Si O O Si O O O Hf Hf Hf O O Hf Hf O O O O Hf O O O Hf O O Hf O O O Hf O O Hf Hf Hf O Hf O O O O Hf O Hf O O O Hf Hf O O O O Hf O Hf O Hf O O O O Hf O O O O O O O Hf O O O O Hf Hf Al O O Al O O Al Al O O Ac O O O O O O Al Ac Al", "tags": "10111111100010110000100100100100111111000100100010111111100011001100011121121111111122221112121212122121122122222111212221212212122211211121122211111111111111111111", "positions_angstrom": [[6.587, 4.125, 11.572], [1.604, 3.578, 8.686], [9.166, 1.492, 9.695], [10.25, 3.771, 10.572], [7.529, 5.374, 12.177], [8.019, 9.65, 9.842], [9.422, 2.006, 12.311], [5.568, 4.785, 10.505], [5.476, 9.597, 10.755], [5.848, 6.997, 9.049], [1.526, 3.075, 7.153], [8.261, 9.441, 5.422], [9.134, 2.619, 10.839], [1.726, 1.472, 7.088], [9.645, 6.815, 12.016], [1.228, 7.788, 16.165], [8.939, 3.014, 6.068], [4.393, 4.19, 7.095], [9.164, 0.213, 7.545], [5.529, 4.785, 6.036], [3.927, 1.059, 10.368], [5.599, 0.946, 6.25], [9.341, 0.075, 5.927], [7.665, 3.265, 10.714], [7.541, 5.536, 7.606], [2.897, 3.779, 6.489], [4.976, 6.777, 15.403], [0.413, 10.182, 5.665], [8.28, 0.438, 8.865], [3.543, 6.321, 13.159], [4.138, 5.215, 8.328], [7.196, 8.347, 6.054], [1.761, 5.306, 11.056], [7.266, 7.982, 11.755], [0.243, 8.774, 10.205], [1.517, 4.847, 16.405], [1.429, 9.577, 9.535], [4.668, 8.772, 13.864], [1.435, 9.415, 7.905], [3.192, 10.084, 6.017], [8.231, 4.339, 5.364], [8.937, 2.569, 16.588], [5.116, 2.912, 7.791], [6.744, 0.899, 8.58], [8.319, 6.579, 9.818], [7.1, 5.345, 6.046], [7.702, 2.66, 7.092], [7.386, 6.855, 8.55], [1.341, 0.622, 10.101], [7.171, 6.848, 5.366], [1.347, 3.928, 10.28], [4.804, 5.903, 9.633], [2.437, 1.28, 11.109], [5.895, 3.215, 12.663], [4.246, 10.054, 9.813], [8.167, 6.683, 11.422], [7.049, 9.444, 11.118], [1.708, 10.411, 6.649], [7.702, 8.119, 7.583], [9.097, 1.572, 5.276], [3.87, 7.411, 14.357], [2.441, 7.83, 15.112], [4.488, 10.1, 8.246], [6.295, 1.896, 7.389], [2.936, 9.144, 10.035], [2.677, 0.761, 12.587], [5.653, 8.899, 6.072], [4.717, 10.113, 6.637], [10.487, 3.394, 6.579], [2.209, 2.868, 11.124], [2.683, 6.502, 11.754], [3.788, 6.702, 10.579], [4.742, 5.932, 23.724], [8.407, 5.056, 15.69], [7.827, 6.955, 16.389], [6.18, 9.435, 22.197], [10.141, 2.494, 18.26], [4.249, 4.299, 18.467], [1.023, 9.393, 19.99], [7.8, 0.469, 19.604], [2.364, 7.793, 19.62], [3.825, 0.845, 18.053], [6.453, 2.658, 19.948], [6.82, 5.842, 20.073], [2.3, 5.934, 23.672], [0.93, 2.434, 22.192], [9.992, 9.434, 23.723], [5.066, 0.685, 21.906], [1.592, 5.928, 20.008], [7.549, 1.045, 16.295], [8.928, 9.298, 19.791], [10.314, 7.684, 21.909], [4.959, 9.426, 18.377], [5.067, 7.683, 21.91], [3.613, 2.406, 19.956], [10.316, 4.185, 21.908], [10.289, 9.406, 18.226], [2.3, 2.435, 23.665], [9.014, 7.272, 14.703], [8.846, 4.183, 23.301], [6.183, 2.434, 22.202], [5.076, 2.384, 18.432], [9.992, 5.934, 23.723], [7.592, 7.684, 19.523], [4.052, 7.286, 18.741], [5.066, 4.183, 21.909], [2.342, 0.682, 21.71], [6.613, 5.416, 17.245], [0.931, 5.935, 22.197], [2.3, 9.438, 23.67], [3.594, 4.182, 23.298], [7.551, 2.437, 23.68], [7.594, 4.18, 21.716], [8.744, 0.374, 14.72], [2.462, 4.088, 19.57], [4.729, 6.061, 17.311], [7.594, 0.689, 21.717], [1.118, 2.568, 19.989], [7.593, 7.684, 21.716], [4.741, 9.433, 23.721], [3.594, 0.682, 23.295], [9.061, 1.943, 19.773], [6.18, 5.933, 22.199], [3.0, 5.404, 16.55], [3.595, 7.682, 23.299], [7.55, 9.437, 23.67], [6.376, 9.336, 20.081], [2.344, 4.186, 21.711], [0.044, 8.946, 15.992], [8.845, 7.683, 23.3], [9.994, 2.433, 23.721], [10.314, 0.683, 21.906], [1.513, 8.159, 17.755], [1.077, 4.011, 15.137], [4.741, 2.431, 23.724], [4.507, 9.161, 16.56], [1.174, 4.005, 17.83], [2.405, 0.76, 19.533], [7.551, 5.935, 23.672], [6.423, 2.775, 16.859], [8.61, 4.154, 18.56], [2.343, 7.684, 21.715], [0.931, 9.434, 22.196], [8.846, 0.684, 23.3], [7.507, 4.178, 19.91], [6.404, 7.857, 17.918], [0.618, 6.262, 16.201], [5.644, 9.277, 15.274], [8.805, 0.195, 17.685], [0.828, 0.745, 18.142], [7.763, 4.007, 16.942], [8.926, 0.488, 12.978], [7.338, 0.097, 12.226], [3.516, 9.531, 19.806], [4.988, 1.074, 12.998], [8.989, 7.514, 17.955], [6.352, 0.553, 18.124], [5.952, 0.54, 15.096], [9.813, 9.424, 12.99], [7.369, 8.858, 15.585], [1.693, 7.663, 12.215], [0.131, 8.285, 11.865], [9.884, 5.136, 13.955], [9.156, 9.044, 14.744]]}, "structure_after_r2SCAN": {"cell_angstrom": [10.5, 10.5, 29.0], "elements": "Si O O O O O O O O O Si O Si O O Si Si Si O O O O Si O O O O O Si O O Si O O O Si Si O O O O O O O O Si O Si O O Si Si Si O Si Si Si Si O O Si O O Si O O O Si O O Si O O O Hf Hf Hf O O Hf Hf O O O O Hf O O O Hf O O Hf O O O Hf O O Hf Hf Hf O Hf O O O O Hf O Hf O O O Hf Hf O O O O Hf O Hf O Hf O O O O Hf O O O O O O O Hf O O O O Hf Hf Al O O Al O O Al Al O O Ac O O O O O O Al Ac Al", "tags": "10111111100010110000100100100100111111000100100010111111100011001100011121121111111122221112121212122121122122222111212221212212122211211121122211111111111111111111", "positions_angstrom": [[6.58, 4.082, 11.573], [1.604, 3.578, 8.686], [9.191, 1.476, 9.682], [10.254, 3.716, 10.638], [7.515, 5.33, 12.156], [8.05, 9.631, 9.822], [9.47, 1.882, 12.325], [5.609, 4.725, 10.447], [5.525, 9.554, 10.742], [5.848, 6.997, 9.049], [1.526, 3.075, 7.153], [8.261, 9.441, 5.422], [9.145, 2.542, 10.874], [1.726, 1.472, 7.088], [9.712, 6.64, 11.933], [1.402, 7.383, 16.036], [8.939, 3.014, 6.068], [4.393, 4.19, 7.095], [9.164, 0.213, 7.545], [5.529, 4.785, 6.036], [3.916, 0.983, 10.407], [5.599, 0.946, 6.25], [9.341, 0.075, 5.927], [7.681, 3.187, 10.775], [7.541, 5.536, 7.606], [2.897, 3.779, 6.489], [5.199, 6.368, 15.277], [0.413, 10.182, 5.665], [8.28, 0.438, 8.865], [3.647, 6.025, 13.09], [4.138, 5.215, 8.328], [7.196, 8.347, 6.054], [1.806, 5.2, 11.05], [7.343, 7.933, 11.744], [0.331, 8.571, 10.156], [1.699, 4.4, 16.215], [1.466, 9.472, 9.531], [4.864, 8.414, 13.751], [1.435, 9.415, 7.905], [3.192, 10.084, 6.017], [8.231, 4.339, 5.364], [9.108, 2.183, 16.477], [5.116, 2.912, 7.791], [6.744, 0.899, 8.58], [8.327, 6.544, 9.798], [7.1, 5.345, 6.046], [7.702, 2.66, 7.092], [7.386, 6.855, 8.55], [1.323, 0.491, 10.142], [7.171, 6.848, 5.366], [1.346, 3.845, 10.282], [4.836, 5.871, 9.623], [2.414, 1.168, 11.141], [5.851, 3.19, 12.651], [4.273, 10.001, 9.817], [8.207, 6.605, 11.409], [7.1, 9.394, 11.109], [1.708, 10.411, 6.649], [7.702, 8.119, 7.583], [9.097, 1.572, 5.276], [4.085, 7.073, 14.286], [2.679, 7.481, 15.08], [4.488, 10.1, 8.246], [6.295, 1.896, 7.389], [2.981, 9.062, 10.016], [2.658, 0.669, 12.618], [5.653, 8.899, 6.072], [4.717, 10.113, 6.637], [10.487, 3.394, 6.579], [2.157, 2.752, 11.121], [2.756, 6.36, 11.751], [3.816, 6.648, 10.568], [4.958, 5.471, 23.581], [8.591, 4.69, 15.547], [7.965, 6.576, 16.2], [6.397, 8.974, 22.054], [10.326, 2.062, 18.114], [4.422, 3.861, 18.338], [1.217, 8.939, 19.858], [8.005, 0.02, 19.472], [2.552, 7.346, 19.472], [4.001, 0.416, 17.916], [6.645, 2.217, 19.827], [7.001, 5.388, 19.937], [2.517, 5.473, 23.53], [1.147, 1.973, 22.049], [10.209, 8.973, 23.58], [5.282, 0.224, 21.763], [1.788, 5.474, 19.879], [7.714, 0.666, 16.21], [9.125, 8.849, 19.66], [10.531, 7.223, 21.766], [5.156, 8.976, 18.236], [5.284, 7.222, 21.767], [3.798, 1.96, 19.831], [10.533, 3.724, 21.765], [10.47, 8.976, 18.089], [2.517, 1.973, 23.522], [9.17, 6.964, 14.581], [9.063, 3.721, 23.158], [6.4, 1.973, 22.059], [5.253, 1.946, 18.316], [10.209, 5.472, 23.58], [7.789, 7.23, 19.358], [4.209, 6.853, 18.537], [5.283, 3.722, 21.766], [2.558, 0.22, 21.567], [6.803, 5.009, 17.124], [1.148, 5.474, 22.054], [2.517, 8.976, 23.527], [3.811, 3.72, 23.155], [7.768, 1.975, 23.536], [7.811, 3.718, 21.574], [8.945, 0.082, 14.678], [2.637, 3.644, 19.416], [4.906, 5.592, 17.148], [7.81, 0.228, 21.574], [1.308, 2.128, 19.842], [7.81, 7.222, 21.573], [4.958, 8.972, 23.578], [3.811, 0.221, 23.152], [9.25, 1.507, 19.632], [6.397, 5.471, 22.056], [3.209, 4.902, 16.345], [3.812, 7.221, 23.156], [7.767, 8.976, 23.527], [6.575, 8.88, 19.942], [2.561, 3.724, 21.568], [0.242, 8.561, 15.864], [9.062, 7.222, 23.157], [10.211, 1.971, 23.578], [10.531, 0.222, 21.762], [1.663, 7.702, 17.64], [1.223, 3.563, 14.965], [4.958, 1.97, 23.581], [4.743, 8.796, 16.407], [1.362, 3.575, 17.662], [2.596, 0.31, 19.38], [7.768, 5.474, 23.529], [6.61, 2.402, 16.79], [8.815, 3.744, 18.443], [2.56, 7.222, 21.572], [1.148, 8.973, 22.053], [9.063, 0.222, 23.157], [7.698, 3.733, 19.772], [6.588, 7.437, 17.782], [0.834, 5.844, 16.017], [5.843, 8.998, 15.102], [8.989, -0.223, 17.568], [1.016, 0.305, 18.011], [7.967, 3.634, 16.814], [9.047, 0.299, 12.945], [7.417, 0.018, 12.232], [3.701, 9.078, 19.657], [4.993, 1.014, 13.001], [9.149, 7.095, 17.781], [6.529, 0.134, 18.022], [6.118, 0.253, 14.988], [9.895, 9.213, 12.896], [7.551, 8.569, 15.48], [1.776, 7.503, 12.267], [0.225, 8.077, 11.805], [10.073, 4.793, 13.749], [9.318, 8.741, 14.644]]}, "run_times": ["melt and quench of 2 cells with the learned potential PET-MAD, 64 runs (164 atoms): 2,962 to 7,570 s each on 4 vCPUs (AMD EPYC).", "r²SCAN relaxation, 128 runs (164 atoms): 256 to 1,338 s each on 16 vCPUs (AMD EPYC, Intel Xeon).", "HSE06 single point, 4 runs (164 atoms): 573 to 1,251 s each on 16 vCPUs (AMD EPYC, Intel Xeon)."]}